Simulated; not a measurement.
{"formula": "Y2Cu3", "space_group": "Cmcm", "property": "Bader charges", "method": {"name": "r²SCAN, with Bader's analysis of the density", "program": "our DFT code", "known_error": "In our tests on over 100 crystals, our DFT code's and VASP's mean charges of an element differed by 0.01 e in the median, and by about 0.3 e at most, in perchlorates, where our DFT code's match a calculation with all the electrons."}, "notes": ["Sites are numbered by element in the order of the structure's list, and are given only where an element's atoms differ by 0.05 e or more.", "A Bader charge is not an oxidation state: in a salt it's usually smaller, and in an alloy it also counts how the atoms share the space.", "Our own script averages the atoms' charges, and gives any maximum of the density on a bond between two like atoms of a non-metal or metalloid to those atoms.", "Electrons between the atoms, as in an electride, count as an atom's unless the density has a maximum there."], "values": {"mean_charges_e": {"Y": 1.59, "Cu": -1.06}, "charges_of_unlike_sites_e": {"Y1": 1.7, "Y2": 1.48, "Cu1": -0.94, "Cu2": -0.86, "Cu3": -1.37}, "mean_basin_volumes_Å3": {"Y": 16.9, "Cu": 21.4}}, "structure": {"cell": {"a": 3.651, "b": 25.572, "c": 4.204}, "sites": [["Y", "4c", 0, 0.0701, 0.25], ["Y", "4c", 0, 0.7977, 0.25], ["Cu", "4c", 0, 0.3835, 0.25], ["Cu", "4c", 0, 0.4771, 0.25], ["Cu", "4c", 0, 0.6699, 0.25]], "relaxed_in": "r²SCAN", "starting_structure": "a calculated one from the Alexandria database"}, "ground_state": {"method": "r²SCAN", "program": "our DFT code", "energy_above_hull_meV_per_atom": 16, "magnetic_order": "none"}, "run_times": {"this_property": ["Our DFT code, r²SCAN single point with Bader charges (10 atoms, 540 k-points): 56 s on 4 vCPUs (AMD EPYC)."]}}